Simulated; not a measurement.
{"formula": "ZnS2O6F2", "space_group": "P-3", "property": "electronic permittivity and Born charges", "method": {"name": "HSE06 perturbation theory, with the ions held, on the structure from r²SCAN+rVV10", "program": "dft", "known_error": "In our tests of HSE06 on 19 crystals without moments, the electronic permittivity was typically 2% from the measured one, and at worst 35% too low."}, "notes": ["The indices and the reflectance, at normal incidence, hold well below the gap and above the vibrations, and the polarisability is by Clausius and Mossotti's relation. A single permittivity is a mean over directions, and the single index and the reflectance follow from the mean electronic permittivity. The principal indices are listed lowest first, and the birefringence is their spread.", "Tensors have x along a and y in the plane of a and b, and a Born tensor is that of the atom at its site's listed position, with a row for each direction of the field.", "The structure's stability wasn't tested in HSE06.", "The remaining notes are on the crystal's structure and ground state.", "The gap in r²SCAN+rVV10 is typically 20 to 30% too narrow, by our tests."], "structure": {"cell": {"a": 4.936, "c": 6.68}, "sites": [["Zn", "1a", 0, 0, 0], ["S", "2d", "1/3", "2/3", 0.2323], ["O", "6g", 0.0656, 0.3668, 0.1819], ["F", "2d", "1/3", "2/3", 0.4653]], "relaxed_in": "r²SCAN+rVV10", "starting_structure": "a calculated one from the Alexandria database"}, "values": {"electronic_permittivity": 2.28, "refractive_index": 1.51, "principal_refractive_indices": [1.467, 1.53, 1.53], "birefringence": 0.063, "reflectance_below_the_gap": 0.041, "electronic_polarisability_Å3_per_formula_unit": 10.1, "electronic_permittivity_tensor": [[2.34, 0, 0], [0, 2.34, 0], [0, 0, 2.15]], "born_charges_e": [{"site": "Zn", "mean": 2.5, "tensor": [[2.68, 0.37, 0], [-0.37, 2.68, 0], [0, 0, 2.13]]}, {"site": "S", "mean": 3.57, "tensor": [[3.72, -0.37, 0], [0.37, 3.72, 0], [0, 0, 3.26]]}, {"site": "O", "mean": -1.32, "tensor": [[-1.03, -0.21, -0.04], [-0.32, -2.03, -0.43], [-0.06, -0.44, -0.91]]}, {"site": "F", "mean": -0.85, "tensor": [[-0.46, 0.03, 0], [-0.03, -0.46, 0], [0, 0, -1.62]]}]}, "ground_state": {"method": "r²SCAN+rVV10", "program": "dft", "energy_above_hull_meV_per_atom": 0, "magnetic_order": "none"}, "run_times": {"this_property": ["HSE06 single point (11 atoms, 18 k-points): 6 s on 16 vCPUs (AMD EPYC).", "HSE06 DFPT permittivity and Born charges with their ground state (11 atoms, 18 k-points, further k-points of its own for the field's response): 20 s on 16 vCPUs (AMD EPYC).", "Together these used 6.9 vCPU-minutes."]}}